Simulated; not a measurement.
{"formula": "CrZrO4", "space_group": "P2/c", "property": "effective masses", "method": {"name": "r²SCAN+U without spin–orbit coupling or phonons, as the bare bands' conductivity masses, averaged over each edge's carriers at 300 K", "program": "The DFT code and BoltzTraP2 26.3.1"}, "notes": ["A carrier's mass is the harmonic mean over directions.", "The distance to the next band is the least at one k-point, among the states within 0.1 eV of the edge.", "The moments are held in their order, which a real crystal may have lost at 300 K. Another order, even of nearly the same energy, can halve or double a heavy mass.", "Values are capped at 50 mₑ. A heavier mass is only rough, and the interpolation's noise can make it far too light.", "These masses can depend strongly on the U, and with the same U two codes differed by a quarter in one of our tests. Real carriers in such a crystal may hop as small polarons, which are left out.", "The remaining notes are on the crystal's structure and ground state.", "r²SCAN+U can choose the wrong magnetic order, or give one to a crystal that really has none."], "caution": "Some of these results are doubtful; see the notes after them.", "structure": {"cell": {"a": 4.8, "b": 5.145, "c": 5.019, "beta": 97.66}, "sites": [["Cr", "2e", 0, 0.1835, 0.25], ["Zr", "2f", 0.5, 0.7279, 0.25], ["O", "4g", 0.2431, 0.0571, 0.0174], ["O", "4g", 0.2556, 0.4227, 0.4031]], "relaxed_in": "r²SCAN+U (U = 1 eV on Cr)", "starting_structure": "a calculated one from the Alexandria database"}, "values": {"electron_mass_mₑ": 3.4, "electron_masses_by_direction_mₑ": {"at 21° from [10−1]": 1.4, "at 18° from [101]": 5.3, "along b": "over 50"}, "electron_density_of_states_mass_mₑ": 4.5, "effective_density_of_conduction_states_at_300_K_per_cm3": 2.4e+20, "distance_to_the_next_conduction_band_of_its_spin_eV": 0.2, "hole_mass_mₑ": 3.0, "hole_masses_by_direction_mₑ": {"at 21° from a": 1.3, "at 19° from [101]": 4.8, "along b": "over 50"}, "hole_density_of_states_mass_mₑ": 4.6, "effective_density_of_valence_states_at_300_K_per_cm3": 2.5e+20, "distance_to_the_next_valence_band_of_its_spin_eV": 0.3}, "ground_state": {"method": "r²SCAN+U", "program": "dft", "energy_above_hull_meV_per_atom": 68, "magnetic_order": "antiferromagnetic"}, "notes_on_the_results": {"notes": ["Electrons: 1.43 mₑ at 21° from [10−1], 5.28 at 18° from [101] and 530 along b, with a harmonic mean of 3.36. Their density-of-states mass, with all bands and valleys, is 4.53 mₑ. At the edge's own wavevector, the next band of its spin lies 0.34 eV higher. Among the states within 0.1 eV of the edge, that vertical distance falls to about 0.20 eV.", "Holes: 1.26 mₑ at 21° from a, 4.75 at 19° from [101] and 130 along b, with a harmonic mean of 2.97. Their density-of-states mass, with all bands and valleys, is 4.62 mₑ. At the edge's own wavevector, the next band of its spin lies 0.39 eV lower. Among the states within 0.1 eV of the edge, that vertical distance falls to about 0.30 eV.", "The gap of these bands, 0.73 eV, is well under HSE06's, 2.31, but HSE06 can overstate the gaps of such compounds, so either may be the nearer.", "The magnetic cell is twice as large as the crystal's primitive cell. That folds the bands, so the next band can be the same one, brought from another wavevector.", "The remaining notes are on the crystal's structure and ground state.", "In our tests on oxides of tetravalent or pentavalent Cr, so narrow a gap in r²SCAN with a U was typically a quarter of HSE06's. So it may be several times too narrow, though the only one that we could set against measurement was too wide."], "on_the_method": {"known_error": "We have no test on magnets or on bands as narrow as its electrons', whose masses depend strongly on the functional and the U, and whose real carriers often hop as small polarons."}}, "run_times": {"this_property": ["r²SCAN+U single point with band energies, 5 runs (24 atoms, 168 k-points, spin-polarised): from 26 s (bands at 257 k-points) to 1.9 min (bands at 320 k-points) on 16 vCPUs, summing to 5.7 min.", "BoltzTraP2, band interpolation and Boltzmann transport (24 atoms, 10 bands, 527 irreducible k-points): 9 s on 4 vCPUs (AMD EPYC).", "Together these used 92 vCPU-minutes."]}}